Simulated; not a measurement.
{"formula": "TaGeSi", "space_group": "P4/nmm", "property": "orbital make-up of the electronic states", "method": {"name": "r²SCAN, with Löwdin's projections of the states", "program": "our DFT code", "known_error": "In our tests on 61 crystals, our DFT code and VASP agreed within 0.05 eV on a centre and 1 point on a share nine times in ten, but another choice of orbitals often changes a share by 10 to 60% of itself, and typically moves a centre by 0.1 eV, or by 0.3 for an early metal's d and 0.7 for a metal's p."}, "notes": ["Our DFT code projects the states on free atoms' orbitals, made orthogonal by Löwdin's method, and our own script averages over energy, so counts and shares are approximate.", "A shell's centre is the mean energy of the middle 80% of its filled states, over all its element's atoms, and its marks are the means around their 10% and 90% points. Its count includes its share of the bonds, so a formally empty shell has one too.", "Energies are from the Fermi level, and states are counted down to −17 eV. A shell may have gaps between its marks, so its centre is a mean and needn't be a level. Weight in a distant band can pull a mark far out, and the centre too.", "Densities of states are of both spins, and are converged to about 5%, except beside narrow peaks and in dips. Those at the Fermi level are averaged over about 0.1 eV, so beside a steep edge they take in its tail.", "The rest of the states lies in shells that aren't named, such as most elements' outer s, or in no orbital, as between the atoms. Most metals' empty p shells aren't projected on, so their neighbours' counts and shares take in part of that weight.", "These states are calculated without spin–orbit coupling, which would split Ta 5d."], "caution": "The crystal's structure or ground state is in some doubt; see the notes after the results.", "values": {"filled_shells": {"Ta 5d": {"electrons_per_atom": 4.2, "centre_eV": -2.31, "lower_mark_eV": -6.9, "upper_mark_eV": -0.5}, "Ge 4s": {"electrons_per_atom": 1.4, "centre_eV": -8.15, "lower_mark_eV": -11.0, "upper_mark_eV": -3.6}, "Ge 4p": {"electrons_per_atom": 2.7, "centre_eV": -2.84, "lower_mark_eV": -7.8, "upper_mark_eV": -0.7}, "Si 3p": {"electrons_per_atom": 2.8, "centre_eV": -4.19, "lower_mark_eV": -9.5, "upper_mark_eV": -1.3}}, "states_at_the_fermi_level_per_eV_per_atom": 0.41, "mean_states_per_eV_per_atom_in_ranges_from_the_fermi_level": {"−1.5 to 0 eV": 0.68, "−0.3 to 0 eV": 0.41, "0 to 0.3 eV": 0.35, "0 to 1.5 eV": 0.23}, "shares_at_the_fermi_level_percent": {"Ta 5d": 70, "Ge 4p": 16, "Si 3p": 7, "Ge 4s": 1, "the rest": 5}, "states_at_the_fermi_level_per_eV_per_atom_of_its_element": {"Ta 5d": 0.86, "Ge 4s": 0.016, "Ge 4p": 0.2, "Si 3p": 0.082}}, "structure": {"origin_choice": 2, "cell": {"a": 3.452, "c": 8.089}, "sites": [["Ta", "2c", 0.25, 0.25, 0.2482], ["Ge", "2c", 0.25, 0.25, 0.5939], ["Si", "2a", 0.75, 0.25, 0]], "relaxed_in": "r²SCAN", "starting_structure": "a calculated one from the Alexandria database"}, "ground_state": {"method": "r²SCAN", "program": "our DFT code", "energy_above_hull_meV_per_atom": 94, "magnetic_order": "none"}, "notes_on_the_results": {"notes": ["Within 1.5 eV of the Fermi level the density of states, per eV and atom and averaged over about 0.1 eV, is highest (1.30) at −0.90 eV. It stays above half of that from −1.23 to −0.68 eV. Within 1.5 eV of the Fermi level it is lowest (0.14) at +1.30 eV.", "The remaining notes are on the crystal's structure and ground state.", "Another structure of this formula, one from the Materials Project in space group P3_212, lies 10 meV per atom below the crystal."]}, "run_times": {"this_property": ["Our DFT code, r²SCAN single point with density of states (6 atoms, 500 k-points, 2,888-point k-mesh for the density of states): 25 s on 4 vCPUs (AMD EPYC)."]}}